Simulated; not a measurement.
{"material": "P2₁3 CoSi(100) on I4/mmm MoSi₂(001)", "family": "joints between two conductors", "design": {"substrate": "MoSi2", "film": "CoSi", "fit": 1}, "method": "One abrupt interface between two stoichiometric slabs in vacuum, at 0 K, with the film strained to the substrate. Indices are on the axes of each space group's standard setting. Each crystal was relaxed beforehand in r²SCAN+rVV10 in VASP. The learned potential PET-MAD ranked its faces and endings, and with D3 chose the arrangement, and but for magnetic metals and some other magnets set the film's thinning and inner displacements and each slab's far face, which DFT holds as they are. r²SCAN+rVV10 in our DFT code (PAW, 480 eV, dipole correction) relaxed up to 6 Å on each side of the interface, and the same atoms of each slab alone, for up to three pairs of endings. The values are those of the pair with the highest work of separation less the cost of its two cuts, which is the potential's less what the bare slabs gain in DFT.", "check_against_measurements": {"summary": "The works were compared with published values for 30 pairs. The 6 pairs of solid elements, whose values rest on estimated surface energies, were 0.27 J/m² off (root mean square), but the 24 of a metal on a carbide, nitride or boride, mostly measured as liquid drops and then raised by 28% (the median by which the solid metals' calculated surface energies exceed their liquids' measured surface tensions), were 1.3 J/m² too high on average, and their differences hardly beat predicting none (1.15 against 1.26 J/m²). The work functions of 41 faces, nearly all of elements, were 0.31 eV off, and 0.11 eV too low on average. Works between other compounds, and the distance, are unchecked. About a fifth of the library was added after this comparison: most of its magnets, ordered alloys and semimetals, every crystal of over 24 atoms, and those with Pr, Nd or a noble gas.", "properties": {"work of separation": {"bar": "missed, with an error in a change of 1.18 J/m², against a bar of 0.45 and 1.44 for predicting no change", "least_change_taken_as_resolved": "1.45 J/m²"}, "contact potential": {"bar": "missed, with an error in a change of 0.41 eV, against a bar of 0.30 and 0.82 for predicting no change", "least_change_taken_as_resolved": "0.45 eV"}}}, "warnings": ["Nothing tests how far the two crystals would react in time, or whether this interface could be grown. Other faces, endings or oxygen contents can give very different values."], "substrate": {"formula": "MoSi2", "space_group": "I4/mmm", "lattice_lengths_A": [3.198, 3.198, 7.817], "face": "(001)", "cells_in_the_ending": 1, "outer_planes_before_relaxing": "Si, Mo at 1.3 Å, Si at 2.6 Å", "on_the_relaxed_bare_face": "each element's outermost atom lies at a depth of 0.0 Å for Si and 1.2 Å for Mo", "bare_work_function_eV": 4.61}, "film": {"formula": "CoSi", "space_group": "P2_13", "lattice_lengths_A": [4.376, 4.376, 4.376], "face": "(100)", "cells_in_the_ending": 1, "outer_planes_before_relaxing": "CoSi, CoSi at 0.9 Å, CoSi at 2.2 Å", "on_the_relaxed_bare_face": "each element's outermost atom lies at a depth of 0.0 Å for Si and 0.0 Å for Co", "note": "The lattice lengths are the unstrained crystal's, and the bare levels the strained film's.", "bare_work_function_eV": 4.63}, "fit": "1 cell of CoSi(100) on 2 of MoSi₂(001), with [001] along [110], in 20.5 Å² and 42 atoms; the film is strained by +3.4% and +3.4% in the plane and −2.0% along its normal", "values": {"work_of_separation_J_per_m2": 3.74, "shortest_distance_across_A": 2.17, "contact_potential_eV": 0.03}, "standard_errors": {}, "definitions": {"work_of_separation_J_per_m2": "The energy to part the interface into two relaxed slabs, with the film still strained.", "shortest_distance_across_A": "The shortest distance between an atom of the substrate and one of the film.", "contact_potential_eV": "The film's work function less the substrate's, on the bare faces that join."}, "search": ["the learned potential PET-MAD, with D3's dispersion, relaxed 32 placings, and has a work of separation of 3.80 J/m² for this one", "MoSi₂ ends, before relaxing and in one cell of its face, in Si, Mo at 1.3 Å, Si at 2.6 Å", "CoSi ends, before relaxing and in one cell of its face, in CoSi, CoSi at 0.9 Å, CoSi at 2.2 Å", "CoSi is chiral, and the search may have laid it in either hand"], "other_endings": [], "bonding": "shortest distance across 2.17 Å (Co–Si, the film's atom first); contacts within 1.17 times their covalent radii and 0.7 Å of both atoms' shortest: Co–Si 14.7 per nm² at 2.17–2.57 Å, Si–Si 4.9 per nm² at 2.49 Å, Si–Mo 4.9 per nm² at 2.79 Å", "structure": {"cell_A": [[3.198, 3.198, 0.0], [-3.198, 3.198, 0.0], [0.0, 0.0, 38.4]], "symbols": "Si Mo Si Si Mo Si Si Mo Si Si Mo Si Si Mo Si Si Mo Si Co Si Si Co Co Si Si Co Co Si Si Co Co Si Si Co Co Si Si Co Co Si Si Co", "substrate_atoms": 18, "positions_from_the_learned_potential_A": [[-1.6, 4.79, 7.64], [-0.0, 6.39, 8.88], [-1.6, 4.8, 10.14], [3.2, 3.2, 11.44], [1.6, 1.6, 12.71], [-0.0, 0.0, 14.0], [-1.59, 4.8, 15.26], [0.0, 0.02, 16.55], [-1.53, 4.84, 17.7], [1.6, 4.79, 7.64], [-0.0, 3.2, 8.88], [1.6, 4.8, 10.14], [-0.0, 3.2, 11.44], [-1.6, 1.6, 12.71], [-0.0, 3.2, 14.0], [1.59, 4.8, 15.32], [-0.02, 3.18, 16.58], [1.53, 4.72, 17.93], [-0.46, 5.25, 30.7], [1.73, 4.19, 30.76], [-2.1, 3.69, 30.15], [0.15, 2.67, 29.94], [1.12, 4.97, 28.67], [2.09, 2.7, 28.67], [-0.52, 3.29, 27.89], [0.4, 1.08, 27.81], [-0.51, 5.2, 26.59], [1.69, 4.28, 26.54], [-2.1, 3.7, 25.74], [0.18, 2.7, 25.69], [1.11, 4.98, 24.46], [2.11, 2.7, 24.41], [-0.51, 3.29, 23.61], [0.41, 1.09, 23.56], [-0.5, 5.2, 22.33], [1.69, 4.28, 22.3], [-2.1, 3.7, 21.49], [0.17, 2.71, 21.44], [1.09, 4.99, 20.2], [2.1, 2.68, 20.14], [-0.5, 3.35, 19.35], [0.34, 1.14, 19.36]], "relaxed_positions_A": [[-1.6, 4.79, 7.64], [-0.0, 6.39, 8.88], [-1.6, 4.8, 10.14], [3.2, 3.2, 11.44], [1.6, 1.6, 12.71], [-0.0, 0.01, 14.0], [-1.58, 4.81, 15.3], [0.0, 0.03, 16.61], [-1.53, 4.85, 17.73], [1.6, 4.79, 7.64], [-0.0, 3.2, 8.88], [1.6, 4.8, 10.14], [-0.0, 3.2, 11.44], [-1.6, 1.6, 12.71], [-0.0, 3.2, 14.0], [1.58, 4.8, 15.34], [-0.03, 3.19, 16.62], [1.53, 4.75, 17.96], [-0.42, 5.22, 30.76], [1.77, 4.16, 30.82], [-2.05, 3.66, 30.21], [0.19, 2.64, 30.0], [1.17, 4.94, 28.73], [2.14, 2.67, 28.73], [-0.47, 3.26, 27.95], [0.45, 1.05, 27.87], [-0.46, 5.17, 26.65], [1.73, 4.25, 26.61], [-2.05, 3.68, 25.8], [0.23, 2.67, 25.76], [1.15, 4.95, 24.52], [2.15, 2.68, 24.47], [-0.46, 3.26, 23.67], [0.46, 1.07, 23.62], [-0.45, 5.18, 22.38], [1.74, 4.26, 22.33], [-2.05, 3.67, 21.54], [0.21, 2.68, 21.48], [1.13, 4.98, 20.23], [2.15, 2.66, 20.18], [-0.43, 3.34, 19.38], [0.41, 1.11, 19.41]], "largest_force_eV_per_A": 0.034}, "run_times": ["structure search with the learned potential PET-MAD and D3 (42 atoms): 68 s on 16 vCPUs (Intel Xeon).", "r²SCAN+rVV10 relaxation of a slab in our DFT code, 3 runs (18 to 42 atoms): 30 to 75 s each on 16 vCPUs (AMD EPYC).", "r²SCAN+rVV10 single point of a slab in our DFT code, 3 runs (18 to 42 atoms): 9 to 51 s each on 16 vCPUs (AMD EPYC)."]}